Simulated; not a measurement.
{"formula": "CuBr", "space_group": "P4/nmm", "property": "one free layer's structure and bands, and the energy to peel it off the crystal", "method": {"name": "r²SCAN+rVV10, with HSE06 for the gap that is marked so", "program": "dft", "known_error": "In our tests its exfoliation energies lay within the wide scatter of measurements for three crystals and 35% under the one measurement for a fourth, the gaps of 11 monolayers were on average a fifth narrower than tunnelling spectra give on a substrate (which itself narrows them), and the ionisation energies of three dichalcogenides were within 0.15 eV of the usual values on a substrate, so that with the narrow gaps their affinities came out 0.4 to 0.6 eV too large, while wide-gap BN's ionisation energy was 1.5 eV too small. Those tests were all without HSE06."}, "notes": ["The layer's values leave out spin–orbit coupling.", "The shortest contact between the crystal's layers is Br–Br.", "The layer was relaxed with about 14 Å of vacuum between its images, keeping its symmetry, and wasn't tested for distortions or unstable vibrations. Its cell is converged to about 0.3% by its stress, with any steps made between relaxations in fixed cells.", "The space group and the ground state are the bulk crystal's, as are the sizes of the errors in the later notes, though their warnings about the method hold for the layer too.", "The remaining notes are on the crystal's structure and ground state.", "Another structure of this formula, one from Alexandria in space group I4/m, lies 29 meV per atom below the crystal.", "r²SCAN binds monovalent Cu in halides too weakly against divalent Cu and the metal, by 0.3 to 0.5 eV for each Cu atom in our tests against measurement. So it makes the real CuCl, CuBr and CuI unstable, and halides with less Cu too stable.", "r²SCAN+rVV10 puts Cu's and Ag's filled d levels too high, so such a compound's gap is typically 1 to 2 eV too narrow, and can close."], "caution": "Some of these results are doubtful; see the notes after them.", "structure": {"free_layer": {"layer_group_in_its_standard_setting": "p4/nmm", "cell": {"a": 3.791, "b": 3.791, "gamma": 90.0}, "columns": ["element", "x", "y", "height_Å"], "atoms": [["Cu", 0.0, 0.5, 0.0], ["Cu", 0.5, 0.0, 0.0], ["Br", 0.5, 0.5, -1.627], ["Br", 0.0, 0.0, 1.627]], "relaxed_in": "r²SCAN+rVV10"}, "bulk_crystal": {"origin_choice": 2, "cell": {"a": 3.821, "c": 5.845}, "sites": [["Cu", "2a", 0.75, 0.25, 0], ["Br", "2c", 0.25, 0.25, 0.2744]], "relaxed_in": "r²SCAN+rVV10", "starting_structure": "a calculated one from the Materials Project"}}, "values": {"exfoliation_energy_meV_per_Å2": 17.0, "exfoliation_energy_meV_per_atom": 62, "layer_band_gap_eV": 2.02, "layer_gap_is_direct": true, "layer_valence_top_at": "Γ", "layer_conduction_bottom_at": "Γ", "layer_band_gap_hse06_eV": 3.21, "layer_ionisation_energy_eV": 5.43, "layer_electron_affinity_eV": 3.41, "layer_magnetic_order": "none", "layer_thickness_between_outermost_nuclei_Å": 3.25, "layer_strain_when_freed_percent": -0.8, "layer_spacing_in_the_crystal_Å": 5.84, "shortest_contact_between_layers_Å": 3.78}, "ground_state": {"method": "r²SCAN+rVV10", "program": "dft", "energy_above_hull_meV_per_atom": 50, "magnetic_order": "none"}, "notes_on_the_results": {"notes": ["Where the edges lie is less sure than the gap, since other valleys may come close.", "In HSE06, by the DFT code, at the same positions and without spin–orbit coupling, the layer's gap is 3.21 eV, direct or nearly so. The crystal's gap in HSE06 is 2.52 eV."]}, "run_times": {"this_property": ["r²SCAN+rVV10 single point, 4 runs (4 atoms): from 6 s (180 k-points) to 7 s (36 k-points, cell with vacuum) on 4 vCPUs (AMD EPYC), summing to 26 s.", "r²SCAN+rVV10 relaxation in a fixed cell, 3 runs (4 atoms, 36 k-points, cell with vacuum, 4 steps): 8 to 11 s each on 4 vCPUs (AMD EPYC), summing to 29 s.", "r²SCAN+rVV10 single point with band energies, 2 runs (4 atoms, 36 k-points, cell with vacuum): 6 s (bands at 6 k-points) and 10 s (bands at 40 k-points) on 4 vCPUs (AMD EPYC).", "HSE06 single point with band energies, 2 runs (4 atoms, bands at 1 k-point): 8 s (36 k-points) and 8 s (245 k-points) on 16 vCPUs.", "Together these used 9.0 vCPU-minutes."]}}